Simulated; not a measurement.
{"formula": "Rb2DyBiSe4", "space_group": "P2/m", "property": "relaxed structure and formation energy", "method": {"name": "r²SCAN+rVV10", "program": "our DFT code"}, "notes": ["A learned potential took the relaxation's first steps, and DFT finished it. No distortion of lower symmetry was looked for, except any that an order of spins or orbitals brings, so the crystal may be unstable against one.", "The hull is built from a list of measured and predicted phases of these elements, in the same method. Most of those were relaxed by a learned potential and then loosely by DFT, which in a few left the potential's cell as it was.", "A label such as Rb1 counts that element's sites, in the structure's order.", "The formation energy is relative to bcc Rb, hcp Dy (taken without spin, though weak 5d moments would lower that metal by about 20 meV per atom in r²SCAN with 4f frozen), rhombohedral Bi and trigonal Se.", "Our list of phases has no other structure of this formula, so none was compared.", "Dy is calculated as trivalent, with its 4f electrons held in the core, so their moment and levels are left out. Its PAW file is pslibrary's, regenerated with an added f projector that was set by agreement with VASP.", "Holding 4f in the core leaves false steps in formation energy from one lanthanide to the next. The energy above the hull mostly cancels these steps. A frozen 4f shell overstates the lanthanides' contraction. In our r²SCAN tests against measured cells, insulators' volumes were typically 2% too large with Pr or Nd and 1 to 2% too small with Dy to Tm, against 0.5% too large with Y, La or Lu.", "Without spin–orbit coupling, the gap in r²SCAN+rVV10 of a compound of Pb, Bi or Po can be far wider than the real one, as it is in PbTe and Bi₂Te₃."], "structure": {"cell": {"a": 7.38, "b": 4.232, "c": 8.259, "beta": 107.07}, "sites": [["Rb", "1a", 0, 0, 0], ["Rb", "1e", 0.5, 0.5, 0], ["Dy", "1f", 0, 0.5, 0.5], ["Bi", "1g", 0.5, 0, 0.5], ["Se", "2m", 0.2262, 0, 0.6987], ["Se", "2n", 0.2585, 0.5, 0.2975]], "relaxed_in": "r²SCAN+rVV10", "before_relaxation": {"source": "a calculated one from the Alexandria database", "space_group": "P2/m", "cell": {"a": 7.475, "b": 4.296, "c": 8.368, "beta": 107.11}, "sites": [["Rb", "1a", 0, 0, 0], ["Rb", "1e", 0.5, 0.5, 0], ["Dy", "1f", 0, 0.5, 0.5], ["Bi", "1g", 0.5, 0, 0.5], ["Se", "2m", 0.2253, 0, 0.6964], ["Se", "2n", 0.2591, 0.5, 0.2999]]}}, "values": {"formation_energy_eV_per_atom": -1.479, "energy_above_hull_meV_per_atom": 0, "band_gap_eV": 2.15, "gap_is_direct": false, "least_direct_gap_eV": 2.26, "density_g_per_cm3": 5.78, "volume_Å3_per_atom": 30.82, "magnetic_order_without_4f_moments": "none", "dimensions_of_bonding": 3, "is_polar": false, "nearest_neighbours_Å": {"Dy–Se": 2.88, "Bi–Se": 2.95, "Rb–Se": 3.38}, "neighbours": {"Rb1": "6 Se at 3.38 Å [RbSe₆ octahedron, angles 76 to 104°]", "Rb2": "6 Se (2 at 3.43 and 4 at 3.44 Å) [RbSe₆ octahedron, angles 76 to 104°]", "Dy": "6 Se (2 at 2.88 and 4 at 2.89 Å) [DySe₆ octahedron, angles 86 to 94°]", "Bi": "6 Se at 2.95 Å [BiSe₆ octahedron, angles 85 to 95°]", "Se1": "2 Dy at 2.89 Å, 1 Bi at 2.95 Å and 3 Rb (1 at 3.38 and 2 at 3.44 Å)", "Se2": "1 Dy at 2.88 Å, 2 Bi at 2.95 Å and 3 Rb (2 at 3.38 and 1 at 3.43 Å)"}, "lowest_mixture_of_other_formulas": [{"formula": "RbBiSe2", "space_group": "R-3m", "share_of_atoms": 0.5, "formation_energy_eV_per_atom": -0.917, "structure_is_by_analogy": true}, {"formula": "RbDySe2", "space_group": "R-3m", "share_of_atoms": 0.5, "formation_energy_eV_per_atom": -2.041, "structure_is_by_analogy": true}], "energy_above_that_mixture_meV_per_atom": 0}, "notes_on_the_results": {"notes": ["Through its 6 Se, Dy shares edges with 2 Dy and 4 Bi. Through its 6 Se, Bi shares edges with 4 Dy and 2 Bi. That count leaves out Rb.", "No moments survive from a start with parallel spins.", "The band gap is indirect, from the zone-boundary point k = (0, 0.5, 0.5) to the zone-boundary point k = (0, 0, 0.5). The least direct gap lies at the zone-boundary point k = (0.5, 0, 0). Here k is in the reciprocal axes of the conventional cell.", "A further run with spin–orbit coupling gave no result, since in it the electrons did not reach self-consistency."], "on_the_method": {"known_error": "On compounds with a large volume per atom in our tests, it missed measured formation enthalpies by 0.06 eV per atom and volumes by 1.7% on average. Its competing phases and elements may have used any of our builds. Put on one zero, their energies agreed within 0.13 meV per atom in nine of ten, but about one magnetic run in fifty ended in another state."}}, "run_times": {"relaxation_and_ground_state": ["The learned potential PET-OMat, first guess at the structure, which DFT may not use (8 atoms): 10 s on 4 vCPUs (AMD EPYC).", "Our DFT code, r²SCAN+rVV10 single point, 2 runs (8 atoms): 24 s (36 k-points, spin-polarised) and 31 s (168 k-points) on 4 vCPUs (Intel Xeon).", "Our DFT code, r²SCAN+rVV10 relaxation (8 atoms, 36 k-points, 5 steps): 26 s on 4 vCPUs (Intel Xeon).", "Our DFT code, r²SCAN+rVV10 single point with band energies (8 atoms, 36 k-points, bands at 102 k-points): 16 s on 16 vCPUs (Intel Xeon).", "Our DFT code, r²SCAN+rVV10 single point with band energies (8 atoms, 36 k-points, bands at 44 k-points): 22 s on 4 vCPUs (Intel Xeon)."]}}